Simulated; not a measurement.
{"fragment": "MoO(NH3)Cl3", "formula": "MoH3NOCl3", "face": "β-Mo₂N(001)", "about": "Part of a network of reactions for the thermal atomic layer deposition of Mo2N on itself. The slab was cut from the crystal at rev-vdW-DF2's lattice (a = 4.244, c = 7.987 Å), and is 10.3 Å thick, with its lowest 67% of atoms held and Mo and N outermost. In rev-vdW-DF2 it had the lowest surface energy of 12 endings with the film's own formula, of 8 low-index faces that aren't polar, each in its smallest cell. In rev-vdW-DF2's tests of this slab with Cl, CO and an adatom, a finer k-mesh than the energies' moved an energy of adsorption by up to 0.03 eV (1.3%), a wider cell (where the site was the same) by 0.01 eV (0.4%), and more held layers by 0.01 eV (0.6%), where the percentages are of those energies' mean size. In rev-vdW-DF2 3.5% of the bulk crystal's phonon modes are imaginary, down to 125i cm⁻¹, so it may distort, though this slab didn't. By that functional's static energies this ending would take up more N wherever the film is stable, so a lone fragment here binds to a face that would probably be partly covered. Vibrations are taken on a rigid slab, so by the reduced mass the stretch of a bond to one of its N, other than H's, can be a quarter or more too low. The film is taken to be this form of the crystal, though it may grow in another, or be amorphous.", "method": "Plane-wave PAW DFT. rev-vdW-DF2 made the structures and vibrations, from starts that learned potentials proposed, and r²SCAN+rVV10, optB88-vdW and RPBE are single points on those structures. optB88-vdW is close kin to rev-vdW-DF2, so their agreement shows little, and RPBE has no dispersion, so it binds large fragments too weakly. A star marks what is adsorbed. Each fragment is alone in its cell on a clean face, where a film that grows is crowded and rough. Energies are electronic, with no zero-point energy unless they say so. The slab is Mo72N36, with its lowest 72 atoms held, in a cell of 1.08 nm² by 27.5 Å, with a dipole correction. Its k-mesh is 2×2 shifted for structures and 3×3 shifted for energies, which are extrapolated from a Gaussian smearing of 0.2 eV. Each energy had a search for lower electronic states. rev-vdW-DF2's also tested for a magnet, and the other methods have spin only where it found one. Free molecules and solids were relaxed in rev-vdW-DF2 too, in cells and meshes of their own, and each method has one cutoff for them and the slab. Atoms count as bonded within 1.22 times the sum of their covalent radii plus 0.1 Å, and hollows of different stacking aren't told apart. Wavenumbers are with the slab held still, so by the reduced mass the stretch of a bond to one of its atoms is too low, by up to about half where that atom is much the lighter.", "search": "The learned potential PET-MAD relaxed 112 starts, which were made by docking it at random sites. It then tried 96 changes to the lowest. Another learned potential relaxed 144 more starts. DFT relaxed 2 of the proposed structures.", "known_errors": ["Against 9 binding energies of H, O and small molecules on Ru, Rh and Ir, derived from measurements, the mean absolute error was 0.33 eV (29% of the mean size) in rev-vdW-DF2, 0.49 (43%) in r²SCAN+rVV10, 0.33 (29%) in optB88-vdW and 0.29 (25%) in RPBE. In rev-vdW-DF2, all of them were too strong. RPBE's error is mostly that of NH₃ and two alkanes, which it binds too weakly or not at all. In rev-vdW-DF2, 7 differences between them of over 0.2 eV (0.61 on average) were 25% off, and 100% had the right sign. So rev-vdW-DF2 missed our pass mark (0.2 eV and 25%, with differences under 50% off and 85% right in sign). Trends between faces are barely tested. No measured case had a halogen, a precursor or a large ligand, or was on Mo or a compound.", "In all 26 whole reactions that were checked against tabulated enthalpies (of metal halides, carbonyls and RuO₄), all four methods put the way from the gaseous precursor to the film too far uphill, by a mean 1.6 to 1.9 eV a molecule (47% to 57% of the mean size). Their spread doesn't show this error, and how it's shared among the steps is unknown.", "A random 75 early fragments were searched again, about three times as hard and from another seed. In rev-vdW-DF2 that found a state over 0.1 eV lower (3% of a mean formation energy) in 6 of them, by at most 0.8 eV. The larger ones among them had had about 50 to 65 starts on PET-MAD, where later ones have 112."], "first_starts_that_became_something_else_on_PET-MAD": {"MoO(NH3)Cl2* + Cl*": 42, "MoO(NH3)Cl* + 2 Cl*": 9, "MoOCl3* + NH3*": 4, "MoOCl2* + NH3* + Cl*": 3}, "formation_energy_eV": {"reaction": "Mo(solid) + 3 HCl(g) + NH3(g) + H2O(g) → MoO(NH3)Cl3* + 2.5 H2(g)", "rev-vdW-DF2": -7.26, "r²SCAN+rVV10": -7.86, "optB88-vdW": -7.58, "RPBE": -5.03, "range": "2.83 eV, 41% of their mean size (0.60 eV without RPBE)", "signs": "agree"}, "in_rev-vdW-DF2": {"bonded": "Mo to 4 Mo; Cl to 1 Mo (×3); O to 1 Mo", "bonds_to_the_slab_Å": {"Mo1–Mo(s)": [2.8, 2.85, 2.85, 2.98], "Cl2–Mo(s)": [2.48], "Cl3–Mo(s)": [2.47], "Cl4–Mo(s)": [2.47], "O9–Mo(s)": [1.99]}, "own_bonds_Å": {"Mo1–Cl2": 2.5, "Mo1–Cl3": 2.48, "Mo1–Cl4": 2.48, "Mo1–N5": 2.28, "N5–H6": 1.02, "N5–H7": 1.02, "N5–H8": 1.02, "Mo1–O9": 1.86}, "bader_charge_e": -1.23, "bader_charges_e": {"Mo1": 1.32, "Cl2": -0.6, "Cl3": -0.58, "Cl4": -0.58, "N5": -1.02, "H6": 0.4, "H7": 0.39, "H8": 0.39, "O9": -0.94}, "work_function_eV": {"clean": 4.15, "with_it": 3.37}, "d_band_centre_of_the_bonded_atoms_when_clean_eV": -0.3, "largest_move_of_a_slab_atom_Å": 0.13, "wavenumbers_cm-1": "66 77 82 97 119 147 149 169 178 200 221 233 252 270 276 279 362 448 602 616 648 1148 1587 1600 3343 3455 3471", "poses_and_their_eV_above_it_on_the_structures_mesh": [["Mo to 4 Mo; Cl to 1 Mo (×3); O to 1 Mo", 0.0], ["Mo to 4 Mo; Cl to 1 Mo (×3); O to 1 Mo", 0.16]], "structure_Å": "Mo1 0.00 0.00 1.76; Cl2 1.74 1.73 2.24; Cl3 1.77 -1.66 2.22; Cl4 -1.65 1.79 2.22; N5 -0.20 -0.19 4.02; H6 -0.95 -0.88 4.15; H7 -0.47 0.68 4.47; H8 0.65 -0.55 4.46; O9 -1.32 -1.31 1.75; Mo(s) 1.57 1.56 -0.23; Mo(s) -1.39 -1.39 -0.23; Mo(s) 1.54 -1.36 -0.22; Mo(s) -1.36 1.55 -0.22"}, "run_times": ["a search for a fragment's poses with the learned potential PET-MAD (117 atoms): 1,193 s on 16 vCPUs (Intel Xeon).", "relaxations with a learned potential, and not DFT (117 atoms): 27 s on one shared H100.", "rev-vdW-DF2 relaxation of a slab, 3 runs (108 to 117 atoms): 56 to 391 s each on 16 vCPUs (AMD EPYC).", "rev-vdW-DF2 single point on a slab, with a search for lower electronic states, 3 runs (108 to 117 atoms): 31 to 1,487 s each on 16 vCPUs (AMD EPYC, Intel Xeon).", "r²SCAN+rVV10 single point on a slab, with a search for lower electronic states, 2 runs (108 to 117 atoms): 227 to 246 s each on 16 vCPUs (AMD EPYC).", "optB88-vdW single point on a slab, with a search for lower electronic states, 2 runs (108 to 117 atoms): 95 to 187 s each on 16 vCPUs (Intel Xeon).", "RPBE single point on a slab, with a search for lower electronic states, 2 runs (108 to 117 atoms): 122 to 198 s each on 16 vCPUs (Intel Xeon).", "rev-vdW-DF2 force constants of an adsorbate by finite differences in the DFT code, 2 runs (117 atoms): 532 to 593 s each on 16 vCPUs (AMD EPYC)."]}